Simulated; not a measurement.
{"formula": "La5Mg2", "space_group": "C2/m", "property": "relaxed structure and formation energy", "method": {"name": "r²SCAN", "program": "dft", "known_error": "On alloys and other crystals with few anions or none in our tests, it missed measured formation enthalpies by 0.05 eV per atom and volumes by 1.5% on average. Its competing phases and elements may have used any of our builds. Put on one zero, their energies agreed within 0.13 meV per atom in nine of ten, but about one magnetic run in fifty ended in another state."}, "notes": ["A learned potential took the relaxation's first steps, and DFT finished it. No distortion of lower symmetry was looked for, except any that an order of spins or orbitals brings, so the crystal may be unstable against one.", "The hull is built from a list of measured and predicted phases of these elements, in the same method. Most of those were relaxed by a learned potential and then loosely by DFT, which in a few left the potential's cell as it was.", "The states at the Fermi level are averaged over about 0.1 eV.", "A label such as La1 counts that element's sites, in the structure's order.", "The formation energy is relative to double hcp La and hcp Mg.", "Our list of phases has no other structure of this formula, so none was compared.", "r²SCAN can give a metal moments that are too large, or that the real one lacks, and can choose the wrong order."], "structure": {"cell": {"a": 13.109, "b": 4.024, "c": 9.269, "beta": 96.78}, "sites": [["La", "2a", 0, 0, 0], ["La", "4i", 0.1309, 0, 0.4471], ["La", "4i", 0.2621, 0, 0.8382], ["Mg", "4i", 0.4427, 0, 0.2809]], "relaxed_in": "r²SCAN", "before_relaxation": {"source": "a calculated one from the Alexandria database", "space_group": "C2/m", "cell": {"a": 13.043, "b": 3.991, "c": 9.19, "beta": 97.03}, "sites": [["La", "2a", 0, 0, 0], ["La", "4i", 0.1306, 0, 0.4457], ["La", "4i", 0.2646, 0, 0.8388], ["Mg", "4i", 0.441, 0, 0.2802]]}}, "values": {"formation_energy_eV_per_atom": -0.063, "energy_above_hull_meV_per_atom": 19, "cohesive_energy_eV_per_atom": 3.36, "band_gap_eV": 0.0, "states_at_fermi_level_per_eV_per_atom": 0.96, "unenhanced_sommerfeld_coefficient_mJ_per_K2_per_mol_of_atoms": 2.27, "density_g_per_cm3": 5.08, "volume_Å3_per_atom": 34.68, "magnetic_order": "antiferromagnetic", "kind_of_order_is_decided_in_this_method": true, "net_moment_μB_per_formula_unit": 0.0, "dimensions_of_bonding": 3, "is_polar": false, "nearest_neighbours_Å": {"La–Mg": 3.41}, "neighbours": {"La1": "4 Mg at 3.44 Å and 8 La (4 at 3.86, 2 at 3.91 and 2 at 4.02 Å)", "La2": "4 Mg (2 at 3.41 and 2 at 3.45 Å) and 8 La at 3.68 to 4.02 Å", "La3": "3 Mg (2 at 3.43 and 1 at 4.15 Å) and 10 La at 3.66 to 4.02 Å", "Mg": "9 La (8 at 3.41 to 3.45 and 1 at 4.15 Å) and 3 Mg (2 at 4.02 and 1 at 4.16 Å)"}, "lowest_mixture_of_other_formulas": [{"formula": "La4Mg", "space_group": "I4/mmm", "share_of_atoms": 0.714, "formation_energy_eV_per_atom": -0.065, "structure_is_from": "the Materials Project"}, {"formula": "LaMg", "space_group": "Pm-3m", "share_of_atoms": 0.286, "formation_energy_eV_per_atom": -0.125, "structure_is_from": "the Materials Project"}], "energy_above_that_mixture_meV_per_atom": 19}, "run_times": {"relaxation_and_ground_state": ["The learned potential PET-MAD, first guess at the structure, which DFT may not use (7 atoms): 11 s on 4 vCPUs (AMD EPYC).", "r²SCAN single point, 6 runs (7 atoms): from 13 s (144 k-points, light settings) to 79 s (144 k-points, spin-polarised, light settings) on 4 vCPUs (AMD EPYC), summing to 4.1 min.", "r²SCAN single point, 13 runs (spin-polarised): from 17 s (7 atoms, 180 k-points, light settings) to 65 s (14 atoms, 192 k-points) on 16 vCPUs (AMD EPYC), summing to 6.8 min.", "r²SCAN relaxation, 2 runs (spin-polarised): 35 s (7 atoms, 180 k-points, 5 steps) and 99 s (14 atoms, 192 k-points, 4 steps) on 16 vCPUs (AMD EPYC).", "r²SCAN single point with band energies (14 atoms, 192 k-points, bands at 157 k-points, spin-polarised): 87 s on 16 vCPUs (AMD EPYC).", "Together these used 3.1 vCPU-hours."]}}